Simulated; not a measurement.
{"formula": "CaZn2As2", "space_group": "P-3m1", "property": "point defect", "of": {"defect": "Zn on As's site"}, "method": {"name": "HSE06 supercell at one k-point, with the atoms held where r²SCAN left them after a search in PBEsol, and corrected for its size", "program": "VASP 6.6.1, with our DFT code for the band gap and the permittivities, and pydefect 0.10.1 for the correction", "known_error": "This sort of defect wasn't checked systematically, but donors' levels deeper than 0.1 eV were 0.3 eV from measured ones on average, and anion vacancies' 0.5 eV."}, "notes": ["Charges from +1 to −3 were calculated, in a supercell of 50 atoms whose images lie 10.0 Å apart. There, at one mean-value k-point, away from Γ, VASP relaxed 16 defect structures with PBEsol, and then, with r²SCAN, the best at each charge that the defect held. A relaxation stops, often at its first step in the second functional, once it is predicted to gain under 4 meV more in the first or 8 meV in the second, and that gain is counted. One that runs out of steps may have up to 50 meV left. The size correction (after Kumagai and Oba) uses a static permittivity of 18 to 21 by axis.", "Only the nearest neighbours are listed, so longer bonds may be left out."], "caution": "Some of these results are doubtful; see the notes after them.", "values": {"host_band_gap_eV": 1.28, "stable_charges": [1, 0, -1, -2], "transition_levels": [{"charges": "+1/0", "above_valence_band_eV": 0.42, "below_conduction_band_eV": 0.86}, {"charges": "0/-1", "above_valence_band_eV": 0.64, "below_conduction_band_eV": 0.64}, {"charges": "-1/-2", "above_valence_band_eV": 1.03, "below_conduction_band_eV": 0.26}]}, "structure": {"cell": {"a": 4.146, "c": 6.99}, "sites": [["Ca", "1a", 0, 0, 0], ["Zn", "2d", "1/3", "2/3", 0.3691], ["As", "2d", "1/3", "2/3", 0.7404]], "relaxed_in": "r²SCAN", "starting_structure": "a measured one from the Crystallography Open Database"}, "ground_state": {"method": "r²SCAN", "program": "our DFT code", "energy_above_hull_meV_per_atom": 0, "magnetic_order": "none"}, "notes_on_the_results": {"notes": ["VASP then ran HSE06 on five of the defect's structures and on the perfect cell, with the atoms held. Those are the states that were stable in r²SCAN or might become so, and the hybrid hasn't tested any other charge. The valence-band top is the perfect cell's highest level, moved by r²SCAN's step from its k-point to the true top, and the gap of 1.3 eV is HSE06's by our DFT code.", "As the Fermi level rises through the gap, the defect's charge goes from +1 to 0, then −1, then −2. (+1/0) lies 0.42 eV above the valence-band top and 0.86 eV below the conduction-band bottom. (0/−1) lies 0.64 eV above the valence-band top and 0.64 eV below the conduction-band bottom. (−1/−2) lies 1.03 eV above the valence-band top and 0.26 eV below the conduction-band bottom.", "Counting from the valence-band top, the study from r²SCAN's energies, in the same gap, has (+1/0) at 0.32 eV; (0/−1) at 0.56 eV; (−1/−2) at 0.92 eV; (−2/−3) at 1.22 eV.", "At a charge of −2, with one unpaired electron and 39% of the atoms' spin on two Zn, it has 4 Zn at 2.36 to 2.52 Å and 3 Ca at 2.90 to 2.95 Å, where As had 4 Zn at 2.51 to 2.60 Å and 3 Ca at 3.00 Å. At a charge of −1, it has 4 Zn at 2.38 to 2.55 Å and 3 Ca at 2.97 to 3.12 Å, where As had 4 Zn at 2.51 to 2.60 Å and 3 Ca at 3.00 Å. At a charge of 0, with one unpaired electron and 37% of the atoms' spin on two Zn, it has 4 Zn at 2.41 to 2.55 Å and 3 Ca at 3.04 to 3.20 Å, where As had 4 Zn at 2.51 to 2.60 Å and 3 Ca at 3.00 Å. At a charge of +1, it has 4 Zn at 2.42 to 2.62 Å and 3 Ca at 3.10 to 3.35 Å, where As had 4 Zn at 2.51 to 2.60 Å and 3 Ca at 3.00 Å.", "That near the conduction-band bottom, and at so high a charge, (−1/−2) may not lie in the gap at all, given the error of the correction for the cell's size.", "In r²SCAN another spin lay about as low at a charge of −1. The hybrid wasn't run with that spin, so such a charge may be more stable than it seems here.", "The charge 0 is stable by only 0.11 eV, which is within this method's error, so it may not be stable at all.", "The remaining notes are on the crystal's structure and ground state.", "At its size, the gap in r²SCAN is typically 20 to 40% too narrow, by our tests, and can be under half the real one."]}, "run_times": {"this_property": ["Our DFT code, r²SCAN single point (5 atoms, 144 k-points): 6 s on 4 vCPUs (AMD EPYC).", "Our DFT code, HSE06 single point with band energies (5 atoms, 196 k-points, bands at 1 k-point): 22 s on 16 vCPUs (AMD EPYC).", "Our DFT code, r²SCAN single point with band energies (5 atoms, 240 k-points, bands at 4 k-points): 5 s on 4 vCPUs (AMD EPYC).", "Our DFT code, r²SCAN DFPT Γ-point phonons, permittivity and Born charges with their ground state (5 atoms, 243 k-points, 1,125-point k-mesh for the density and further k-points of its own for the field's response): 39 s on 16 vCPUs (AMD EPYC).", "pydefect, finite-size charge corrections, 22 runs: 2 to 4 s each on 4 vCPUs (AMD EPYC), summing to 54 s.", "Its runs, timed or not, include those on the perfect crystal, and the semilocal search for the defect's structures."]}}